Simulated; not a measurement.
{"formula": "PdPt9Sb2", "space_group": "P4/mmm", "property": "relaxed structure and formation energy", "method": {"name": "r²SCAN", "program": "our DFT code", "known_error": "On alloys and other crystals with few anions or none in our tests, it missed measured formation enthalpies by 0.05 eV per atom and volumes by 1.5% on average. Its competing phases and elements may have used any of our builds. Put on one zero, their energies agreed within 0.13 meV per atom in nine of ten, but about one magnetic run in fifty ended in another state."}, "notes": ["A learned potential took the relaxation's first steps, and DFT finished it. No distortion of lower symmetry was looked for, except any that an order of spins or orbitals brings, so the crystal may be unstable against one.", "The values with spin–orbit coupling rest on a further run, with no atom moved. All the others leave it out. In our tests on six compounds, our DFT code and VASP differed by 0.01 eV per atom on average in the coupling's effect on the formation energy.", "The hull is built from a list of measured and predicted phases of these elements, in the same method. Most of those were relaxed by a learned potential and then loosely by DFT, which in a few left the potential's cell as it was.", "In our tests the cohesive energies of 22 transition metals missed by 0.4 eV per atom on average, and a compound carries its elements' errors in proportion.", "The states at the Fermi level are averaged over about 0.1 eV.", "A label such as Pt1 counts that element's sites, in the structure's order.", "The formation energy is relative to fcc Pd (ferromagnetic in r²SCAN, unlike the real metal; the moments lower that metal by about 10 meV per Pd atom), fcc Pt and rhombohedral Sb.", "Our list of phases has no other structure of this formula, so none was compared."], "structure": {"cell": {"a": 3.981, "c": 12.223}, "sites": [["Pd", "1a", 0, 0, 0], ["Pt", "1c", 0.5, 0.5, 0], ["Pt", "2e", 0, 0.5, 0.5], ["Pt", "2h", 0.5, 0.5, 0.3384], ["Pt", "4i", 0, 0.5, 0.1621], ["Sb", "2g", 0, 0, 0.3166]], "relaxed_in": "r²SCAN", "before_relaxation": {"source": "a calculated one from the Alexandria database", "space_group": "P4/mmm", "cell": {"a": 4.016, "c": 12.308}, "sites": [["Pd", "1a", 0, 0, 0], ["Pt", "1c", 0.5, 0.5, 0], ["Pt", "2e", 0, 0.5, 0.5], ["Pt", "2h", 0.5, 0.5, 0.3383], ["Pt", "4i", 0, 0.5, 0.1622], ["Sb", "2g", 0, 0, 0.3179]]}}, "values": {"formation_energy_eV_per_atom": -0.136, "energy_above_hull_meV_per_atom": 59, "cohesive_energy_eV_per_atom": 5.16, "band_gap_eV": 0.0, "states_at_fermi_level_per_eV_per_atom": 0.69, "unenhanced_sommerfeld_coefficient_mJ_per_K2_per_mol_of_atoms": 1.62, "density_g_per_cm3": 18.05, "volume_Å3_per_atom": 16.15, "magnetic_order": "none", "formation_energy_with_spin_orbit_eV_per_atom": -0.106, "band_gap_with_spin_orbit_eV": 0.0, "states_at_fermi_level_with_spin_orbit_per_eV_per_atom": 0.72, "dimensions_of_bonding": 3, "is_polar": false, "nearest_neighbours_Å": {"Pt–Sb": 2.74, "Pt–Pt": 2.8, "Pd–Pt": 2.81}, "neighbours": {"Pd": "12 Pt (8 at 2.81 and 4 at 2.82 Å) [cuboctahedron]", "Pt1": "8 Pt at 2.81 Å and 4 Pd at 2.82 Å [cuboctahedron]", "Pt2": "8 Pt (4 at 2.80 and 4 at 2.82 Å) and 4 Sb at 3.00 Å [cuboctahedron]", "Pt3": "8 Pt (4 at 2.80 and 4 at 2.93 Å) and 4 Sb at 2.83 Å [cuboctahedron]", "Pt4": "2 Sb at 2.74 Å, 2 Pd at 2.81 Å and 8 Pt (2 at 2.81, 4 at 2.82 and 2 at 2.93 Å) [cuboctahedron]", "Sb": "12 Pt (4 at 2.74, 4 at 2.83 and 4 at 3.00 Å) [cuboctahedron]"}, "shortest_distances_of_other_pairs_Å": {"Pd–Sb": 3.87, "Pd–Pd": 3.98, "Sb–Sb": 3.98}, "lowest_mixture_of_other_formulas": [{"formula": "Pt5Sb2", "space_group": "Cmcm", "share_of_atoms": 0.474, "formation_energy_eV_per_atom": -0.302, "structure_is_by_analogy": true}, {"formula": "Pt", "share_of_atoms": 0.411}, {"formula": "Pd8Sb3", "space_group": "R-3c", "share_of_atoms": 0.115, "formation_energy_eV_per_atom": -0.45, "structure_is_from": "the Materials Project"}], "energy_above_that_mixture_meV_per_atom": 59}, "notes_on_the_results": {"notes": ["No lower state came from starting with parallel or opposed spins."]}, "run_times": {"relaxation_and_ground_state": ["The learned potential PET-MAD, first guess at the structure, which DFT may not use (12 atoms): 11 s on 4 vCPUs (Intel Xeon).", "Our DFT code, r²SCAN single point, 9 runs (12 atoms): from 15 s (196 k-points, light settings) to 36 s (486 k-points) on 4 vCPUs (Intel Xeon), summing to 3.6 min.", "Our DFT code, r²SCAN single point, 3 runs (24 atoms, spin-polarised, light settings): from 8 s (98 k-points) to 41 s (128 k-points) on 16 vCPUs, summing to 73 s.", "Our DFT code, r²SCAN relaxation (12 atoms, 243 k-points, 6 steps): 8 s on 16 vCPUs (AMD EPYC).", "Our DFT code, r²SCAN single point with band energies (12 atoms, 256 k-points, bands at 126 k-points): 24 s on 16 vCPUs (Intel Xeon).", "Our DFT code, r²SCAN single point with density of states (12 atoms, 150 k-points, 1,200-point k-mesh for the density of states): 15 s on 16 vCPUs (Intel Xeon).", "Our DFT code, r²SCAN+SOC single point with density of states (12 atoms, 150 k-points, 1,200-point k-mesh for the density of states): 32 s on 16 vCPUs (AMD EPYC).", "Together these used 56 vCPU-minutes."]}}